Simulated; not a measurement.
{"formula": "BaNiRuP2", "space_group": "I-4m2", "property": "Bader charges", "method": {"name": "r²SCAN, with Bader's analysis of the density", "program": "our DFT code", "known_error": "In our tests on over 100 crystals, our DFT code's and VASP's mean charges of an element differed by 0.01 e in the median, and by about 0.3 e at most, in perchlorates, where our DFT code's match a calculation with all the electrons."}, "notes": ["A Bader charge is not an oxidation state: in a salt it's usually smaller, and in an alloy it also counts how the atoms share the space.", "Our own script averages the atoms' charges, and gives any maximum of the density on a bond between two like atoms of a non-metal or metalloid to those atoms.", "Electrons between the atoms, as in an electride, count as an atom's unless the density has a maximum there."], "caution": "The crystal's structure or ground state is in some doubt; see the notes after the results.", "structure": {"cell": {"a": 3.872, "c": 12.713}, "sites": [["Ba", "2a", 0, 0, 0], ["Ni", "2c", 0, 0.5, 0.25], ["Ru", "2d", 0, 0.5, 0.75], ["P", "4e", 0, 0, 0.346]], "relaxed_in": "r²SCAN", "starting_structure": "a calculated one from the Alexandria database"}, "values": {"mean_charges_e": {"Ba": 1.3, "Ni": 0.15, "Ru": -0.07, "P": -0.69}, "mean_basin_volumes_Å3": {"Ba": 25.4, "Ni": 12.1, "Ru": 16.9, "P": 20.4}}, "ground_state": {"method": "r²SCAN", "program": "our DFT code", "energy_above_hull_meV_per_atom": 37, "magnetic_order": "ferromagnetic", "kind_of_order_is_decided_in_this_method": false}, "notes_on_the_results": {"notes": ["The remaining notes are on the crystal's structure and ground state.", "The magnetic order is undecided, since the lowest states are too close to rank with confidence. DFT often gives a metal weak moments that the real one lacks, so this one's may not be real."]}, "run_times": {"this_property": ["Our DFT code, r²SCAN single point with Bader charges (5 atoms, 972 k-points, spin-polarised): 66 s on 4 vCPUs (AMD EPYC)."]}}